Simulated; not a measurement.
{"formula": "VOF", "space_group": "P2_1", "property": "lattice thermal conductivity", "of": {"temperature_K": 300}, "method": {"name": "the phonons' Boltzmann equation with three-phonon, four-phonon and isotope scattering but none by spins, and wave-like tunnelling between branches, on forces from r²SCAN+U", "program": "The DFT code, phono3py 4.13 and FourPhonon 1.3, with our own scripts for the force constants", "known_error": "In our test of r²SCAN near 300 K on 44 crystals that are bonded in three dimensions, it lay typically 13% above single crystals' measured values and 50% above polycrystals', and one in ten was off by a factor of 2. None of those was a metal or a magnet, or held hydrogen."}, "notes": ["The conductivity is a mean over directions, for the perfect lattice as it is at 0 K, whether or not that survives to this temperature.", "The force constants were fitted to the forces in 142 randomly displaced supercells, with Born charges found by perturbation theory with PBEsol+U, on the crystal as relaxed in that, with a U of 2.4 eV on V.", "The forces are those of the ferromagnetic state that was calculated, at 0 K. Heat that the spins carry is left out, and so is their scattering of phonons. That scattering would lower the lattice's part, above all where the spins are disordered. In our test at 300 K, MnF₂, MnO and MnTe, and NiO and Fe₂O₃ with a U, came out at 0.7 to 1.4 times their measured conductivities, but Cr₂O₃ at 3.4 times.", "The strongest bonds set the cubic forces' share, which says little of a loosely held atom.", "The carriers' medians are weighted by the heat that each mode carries, and that of the free path needn't be the product of the other two. These medians follow whichever modes still carry the heat, so more scattering can raise them.", "Branches are counted from the lowest at each wavevector.", "The phonons' mesh has 405 wavevectors, and a listed mode's share of the heat is that of all its equivalent wavevectors together. The modes nearest Γ also stand for the longer waves that the mesh misses, so their shares, and those of the lowest frequencies, depend on the mesh.", "Tunnelling between branches is in the conductivity, and is left out of the shares of the heat and of the medians.", "The crystal is taken as perfectly ordered, and any mixing of its elements on one kind of site, as in a solid solution, would usually lower the conductivity, and greatly if their masses differ widely.", "An element's sites are numbered in the order in which the structure lists them.", "The heat capacity and the diffusivity too are the vibrations' alone.", "Wavevectors q are in the reciprocal axes of the conventional cell.", "The remaining notes are on the crystal's structure and ground state.", "In our tests on oxides, the gap in r²SCAN with a U missed measured ones by 0.5 eV on average, and was about as often too wide as too narrow.", "r²SCAN+U can choose the wrong magnetic order, or give one to a crystal that really has none."], "values": {"conductivity_W_per_m_K": 14, "conductivity_by_axis_W_per_m_K": {"a": 11, "b": 12, "c": 17}, "isotopically_pure_conductivity_W_per_m_K": 14, "conductivity_in_100_nm_grains_W_per_m_K": 9.2, "conductivity_by_axis_within_one_100_nm_grain_W_per_m_K": {"a": 7.6, "b": 8.3, "c": 12}, "frequency_below_which_heat_is_carried_in_100_nm_grains_cm-1": {"50%": 121, "90%": 241}, "percent_of_heat_by_the_lowest_three_branches_in_100_nm_grains": 59, "lattice_thermal_diffusivity_mm2_per_s": 4.6, "isochoric_heat_capacity_MJ_per_m3_K": 2.93, "heat_carriers": {"median_free_path_nm": 33, "median_speed_km_per_s": 3.9, "median_lifetime_ps": 7.7, "percent_of_heat_capacity_that_carries_half_the_heat": 1.6}, "frequency_below_which_heat_is_carried_cm-1": {"50%": 101, "90%": 208}, "percent_of_heat_by_frequency_cm-1": {"0 to 50": 15, "50 to 100": 34, "100 to 150": 28, "150 to 200": 12, "200 to 250": 5, "250 to 300": 3, "over 300": 4}, "percent_of_heat_by_branch": {"1": 32, "2": 19, "3": 19, "4": 4, "5": 2, "6": 4, "7 to 54": 21}, "modes_that_carry_the_most_heat": [{"branch": 3, "at": "q = (0, 0, 1/5)", "equivalent_wavevectors": 2, "frequency_cm-1": 63, "speed_km_per_s": 8.6, "lifetime_ps": 32, "percent_of_heat": 3.1}, {"branch": 3, "at": "q = (0, 1/9, 1/5)", "equivalent_wavevectors": 4, "frequency_cm-1": 84, "speed_km_per_s": 7.8, "lifetime_ps": 12, "percent_of_heat": 1.8}, {"branch": 3, "at": "q = (1/9, 0, 0)", "equivalent_wavevectors": 2, "frequency_cm-1": 54, "speed_km_per_s": 6.7, "lifetime_ps": 25, "percent_of_heat": 1.7}, {"branch": 1, "at": "q = (0, 1/9, 1/5)", "equivalent_wavevectors": 4, "frequency_cm-1": 42, "speed_km_per_s": 3.9, "lifetime_ps": 42, "percent_of_heat": 1.6}, {"branch": 3, "at": "q = (0, 1/9, 0)", "equivalent_wavevectors": 2, "frequency_cm-1": 54, "speed_km_per_s": 6.7, "lifetime_ps": 24, "percent_of_heat": 1.6}, {"branch": 2, "at": "q = (0, 0, 1/5)", "equivalent_wavevectors": 2, "frequency_cm-1": 32, "speed_km_per_s": 4.4, "lifetime_ps": 62, "percent_of_heat": 1.6}, {"branch": 1, "at": "q = (0, 0, 1/5)", "equivalent_wavevectors": 2, "frequency_cm-1": 30, "speed_km_per_s": 4.1, "lifetime_ps": 67, "percent_of_heat": 1.5}, {"branch": 1, "at": "q = (1/9, 1/9, 0)", "equivalent_wavevectors": 4, "frequency_cm-1": 29, "speed_km_per_s": 2.7, "lifetime_ps": 83, "percent_of_heat": 1.5}], "heat_capacity_weighted_anharmonic_linewidth_percent_of_frequency": 1.1, "cubic_forces_at_classical_thermal_displacements_percent_of_harmonic": 16, "four_phonon_percent_of_heat_carrying_phonons_scattering": 4, "tunnelling_percent_of_conductivity": 4}, "structure": {"cell": {"a": 4.623, "b": 4.637, "c": 9.231, "beta": 90.21}, "sites": [["V", "2a", 0.211, 0, 0.0835], ["V", "2a", 0.2208, 0.9912, 0.7487], ["V", "2a", 0.2803, 0.0522, 0.4168], ["O", "2a", 0.0555, 0.1975, 0.9158], ["O", "2a", 0.0651, 0.2054, 0.2517], ["O", "2a", 0.435, 0.8427, 0.583], ["F", "2a", 0.0409, 0.2314, 0.5831], ["F", "2a", 0.4417, 0.7894, 0.9167], ["F", "2a", 0.4627, 0.8174, 0.2492]], "relaxed_in": "r²SCAN+U (U = 1 eV on V)", "starting_structure": "a calculated one from the Alexandria database"}, "ground_state": {"method": "r²SCAN+U", "program": "dft", "energy_above_hull_meV_per_atom": 6, "magnetic_order": "ferromagnetic"}, "notes_on_the_results": {"notes": ["The conductivity would be 4% higher without four-phonon scattering, and unchanged in the relaxation-time approximation.", "Our own correction for the longest sound waves, which phono3py's mesh samples poorly, gives 11% of the conductivity.", "The grains' walls are taken to scatter every phonon. The conductivity in grains includes 0.57 W/(m K) of tunnelling, which was calculated again with the walls' scattering added to the modes' widths. The values by axis within one grain include tunnelling.", "Tunnelling isn't calculated again for the mean values without four-phonon scattering and with one isotope of each element, but is held at 0.56 W/(m K).", "By the fitted force constants, the lowest optical mode at Γ is 107 cm⁻¹, with 70% of its kinetic energy on F (26% on F1 and 22% on F3) and 30% on O (10% on O1 and 10% on O2); and the lowest mode of the waves that double the cell, at q = (0, 0, 1/2), is 73 cm⁻¹, moving the atoms mostly along a, with 62% of its kinetic energy on V (36% on V3 and 22% on V2), 21% on F (13% on F1) and 17% on O. A mode can be low because its atoms are heavy, so these shares needn't show which atom is held most loosely.", "A separate calculation of its harmonic spectrum, by frozen waves, found no imaginary mode at its own wavevectors.", "The remaining notes are on the crystal's structure and ground state.", "The crystal lies 6 meV per atom above another structure of this formula, one from our own calculations in space group Pmn2_1."]}, "run_times": {"this_property": ["Drawing of randomly displaced supercells: 4 s on 4 vCPUs (Intel Xeon).", "r²SCAN+U single point, 146 runs (spin-polarised): from 25 s (54 atoms, 12 k-points) to 7.5 min (90 atoms, 3×3×3 k-mesh) on 16 vCPUs, summing to 3.8 h.", "PBEsol+U single point, 4 runs (18 atoms, spin-polarised): from 17 s (24 k-points, light settings) to 36 s (48 k-points) on 4 vCPUs (Intel Xeon), summing to 1.8 min.", "PBEsol+U single point, 2 runs (18 atoms, spin-polarised): 19 s (180 k-points) and 44 s (192 k-points) on 16 vCPUs (Intel Xeon).", "PBEsol+U search for the lowest filling of the orbitals, 2 runs (18 atoms, 18 k-points, spin-polarised, light settings): 21 to 91 s each on 4 vCPUs (Intel Xeon).", "PBEsol+U relaxation (18 atoms, 100 k-points, spin-polarised, 5 steps): 33 s on 16 vCPUs (Intel Xeon).", "PBEsol+U single point with band energies, 3 runs (18 atoms, 180 k-points, spin-polarised): from 24 s (bands at 157 k-points) to 31 s (bands at 35 k-points) on 16 vCPUs, summing to 86 s.", "PBEsol+U DFPT permittivity and Born charges with their ground state (18 atoms, 180 k-points, further k-points of its own for the field's response, spin-polarised): 3.6 min on 16 vCPUs (Intel Xeon).", "phono3py and FourPhonon, phonon Boltzmann transport with three-phonon scattering and randomly sampled four-phonon processes, after a fit of force constants to given forces (18 atoms, 405 three-phonon q-points): 8.7 min on 16 vCPUs (AMD EPYC).", "Together these used 65 vCPU-hours."]}}